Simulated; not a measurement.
{"formula": "BaZnFeF7", "space_group": "P2_1/c", "property": "infrared spectrum", "method": {"name": "r²SCAN+U (U = 2.5 eV on Fe), from the harmonic vibrations at Γ and the Born charges, with those charges from Berry phases, and with the electronic permittivity in HSE06", "program": "dft", "known_error": "In our tests of r²SCAN on 200 measured infrared and Raman lines of 41 crystals, half of the frequencies were within 1.6% and nine in ten within 7%, soft ones worst, but no intensity was compared with a measurement; none of those tests was on a magnet."}, "notes": ["In our tests HSE06's electronic permittivity was 5% below the measured one in MnO, and 7 to 25% below PBEsol+U's in four oxides.", "By symmetry, the optical modes are 30Ag + 30Bg, seen in Raman spectra alone; and 29Au + 28Bu, seen in infrared spectra alone.", "Only a few kinds of bond are examined in naming a mode's motion, so it may also stretch others.", "The lines are at their harmonic, transverse frequencies. Stability away from Γ wasn't calculated. Intensities are areas, averaged over directions and for a mole of the formula as it's written. A relative one has the largest as 100, and is null where symmetry forbids the line. Brackets give the direction of the field that is absorbed. Only the main shares of the kinetic energy are given.", "The remaining notes are on the crystal's structure and ground state.", "In our tests on five chlorides and bromides, the gap in r²SCAN with a U was up to 1.5 eV too narrow. We have tested no fluoride, whose gap may be several eV too narrow.", "r²SCAN+U can choose the wrong magnetic order, or give one to a crystal that really has none."], "caution": "Some of these results are doubtful; see the notes after them.", "values": {"infrared_active_lines": 57, "strongest_line_cm-1": 475, "its_intensity_km_per_mol": 359, "total_intensity_km_per_mol": 2691, "highest_polar_longitudinal_frequency_cm-1": 582, "lines": [{"frequency_cm-1": 58, "symmetry": "Au (∥ b)", "relative_intensity": 0, "raman_active": false, "kinetic_energy": "Ba 67%, F 19%"}, {"frequency_cm-1": 62, "symmetry": "Ag", "relative_intensity": null, "raman_active": true, "kinetic_energy": "Ba 47%, F 20%, Zn 19%"}, {"frequency_cm-1": 70, "symmetry": "Bg", "relative_intensity": null, "raman_active": true, "kinetic_energy": "Ba 78%"}, {"frequency_cm-1": 73, "symmetry": "Au (∥ b)", "relative_intensity": 0, "raman_active": false, "kinetic_energy": "Ba 48%, F 27%, Zn 15%"}, {"frequency_cm-1": 73, "symmetry": "Bu (⊥ b)", "relative_intensity": 0, "raman_active": false, "kinetic_energy": "Ba 90%"}, {"frequency_cm-1": 78, "symmetry": "Ag", "relative_intensity": null, "raman_active": true, "kinetic_energy": "Ba 69%"}, {"frequency_cm-1": 80, "symmetry": "Ag", "relative_intensity": null, "raman_active": true, "kinetic_energy": "Ba 64%"}, {"frequency_cm-1": 82, "symmetry": "Bu (⊥ b)", "relative_intensity": 26, "raman_active": false, "kinetic_energy": "Ba 51%, F 35%"}, {"frequency_cm-1": 83, "symmetry": "Bg", "relative_intensity": null, "raman_active": true, "kinetic_energy": "Ba 87%"}, {"frequency_cm-1": 84, "symmetry": "Au (∥ b)", "relative_intensity": 3, "raman_active": false, "kinetic_energy": "Ba 43%, F 27%, Zn 22%"}, {"frequency_cm-1": 86, "symmetry": "Bg", "relative_intensity": null, "raman_active": true, "kinetic_energy": "F 47%, Zn 28%, Fe 18%"}, {"frequency_cm-1": 88, "symmetry": "Au (∥ b)", "relative_intensity": 0, "raman_active": false, "kinetic_energy": "Ba 35%, F 31%, Zn 19%"}, {"frequency_cm-1": 95, "symmetry": "Ag", "relative_intensity": null, "raman_active": true, "kinetic_energy": "Ba 65%, Zn 21%"}, {"frequency_cm-1": 96, "symmetry": "Bu (⊥ b)", "relative_intensity": 21, "raman_active": false, "kinetic_energy": "Ba 49%, F 37%"}, {"frequency_cm-1": 102, "symmetry": "Ag", "relative_intensity": null, "raman_active": true, "kinetic_energy": "F 44%, Zn 20%, Fe 20%"}, {"frequency_cm-1": 104, "symmetry": "Au (∥ b)", "relative_intensity": 0, "raman_active": false, "kinetic_energy": "F 77%, Ba 16%"}, {"frequency_cm-1": 106, "symmetry": "Ag", "relative_intensity": null, "raman_active": true, "kinetic_energy": "F 43%, Zn 31%, Fe 21%"}, {"frequency_cm-1": 112, "symmetry": "Bg", "relative_intensity": null, "raman_active": true, "kinetic_energy": "Ba 57%, F 20%, Zn 20%"}, {"frequency_cm-1": 120, "symmetry": "Bu (⊥ b)", "relative_intensity": 17, "raman_active": false, "kinetic_energy": "F 59%, Ba 23%"}, {"frequency_cm-1": 122, "symmetry": "Ag", "relative_intensity": null, "raman_active": true, "kinetic_energy": "F 81%"}, {"frequency_cm-1": 123, "symmetry": "Bg", "relative_intensity": null, "raman_active": true, "kinetic_energy": "F 85%"}, {"frequency_cm-1": 124, "symmetry": "Bg", "relative_intensity": null, "raman_active": true, "kinetic_energy": "Ba 38%, F 37%, Fe 17%"}, {"frequency_cm-1": 126, "symmetry": "Ag", "relative_intensity": null, "raman_active": true, "kinetic_energy": "F 80%"}, {"frequency_cm-1": 129, "symmetry": "Bg", "relative_intensity": null, "raman_active": true, "kinetic_energy": "F 55%, Zn 28%"}, {"frequency_cm-1": 129, "symmetry": "Bu (⊥ b)", "relative_intensity": 0, "raman_active": false, "kinetic_energy": "F 60%, Fe 24%"}, {"frequency_cm-1": 130, "symmetry": "Au (∥ b)", "relative_intensity": 3, "raman_active": false, "kinetic_energy": "F 71%"}, {"frequency_cm-1": 134, "symmetry": "Au (∥ b)", "relative_intensity": 0, "raman_active": false, "kinetic_energy": "F 64%, Zn 28%"}, {"frequency_cm-1": 139, "symmetry": "Ag", "relative_intensity": null, "raman_active": true, "kinetic_energy": "F 77%"}, {"frequency_cm-1": 142, "symmetry": "Bg", "relative_intensity": null, "raman_active": true, "kinetic_energy": "F 63%, Zn 17%, Fe 17%"}, {"frequency_cm-1": 144, "symmetry": "Au (∥ b)", "relative_intensity": 25, "raman_active": false, "kinetic_energy": "F 72%"}, {"frequency_cm-1": 145, "symmetry": "Bu (⊥ b)", "relative_intensity": 9, "raman_active": false, "kinetic_energy": "F 67%, Zn 30%"}, {"frequency_cm-1": 151, "symmetry": "Au (∥ b)", "relative_intensity": 23, "raman_active": false, "kinetic_energy": "F 66%, Zn 18%"}, {"frequency_cm-1": 151, "symmetry": "Ag", "relative_intensity": null, "raman_active": true, "kinetic_energy": "F 66%, Zn 22%"}, {"frequency_cm-1": 156, "symmetry": "Bg", "relative_intensity": null, "raman_active": true, "kinetic_energy": "F 56%, Zn 26%, Fe 17%"}, {"frequency_cm-1": 158, "symmetry": "Bu (⊥ b)", "relative_intensity": 12, "raman_active": false, "kinetic_energy": "F 56%, Zn 35%"}, {"frequency_cm-1": 167, "symmetry": "Au (∥ b)", "relative_intensity": 0, "raman_active": false, "kinetic_energy": "F 72%, Zn 18%"}, {"frequency_cm-1": 167, "symmetry": "Bg", "relative_intensity": null, "raman_active": true, "kinetic_energy": "F 63%, Fe 17%, Zn 16%"}, {"frequency_cm-1": 168, "symmetry": "Bu (⊥ b)", "relative_intensity": 1, "raman_active": false, "kinetic_energy": "F 81%"}, {"frequency_cm-1": 170, "symmetry": "Ag", "relative_intensity": null, "raman_active": true, "kinetic_energy": "F 84%"}, {"frequency_cm-1": 171, "symmetry": "Bg", "relative_intensity": null, "raman_active": true, "kinetic_energy": "F 58%, Zn 30%"}, {"frequency_cm-1": 173, "symmetry": "Bu (⊥ b)", "relative_intensity": 4, "raman_active": false, "kinetic_energy": "F 77%"}, {"frequency_cm-1": 176, "symmetry": "Au (∥ b)", "relative_intensity": 11, "raman_active": false, "kinetic_energy": "F 59%, Zn 30%"}, {"frequency_cm-1": 177, "symmetry": "Au (∥ b)", "relative_intensity": 0, "raman_active": false, "kinetic_energy": "F 69%, Fe 22%"}, {"frequency_cm-1": 177, "symmetry": "Ag", "relative_intensity": null, "raman_active": true, "kinetic_energy": "F 70%, Zn 19%"}, {"frequency_cm-1": 183, "symmetry": "Bu (⊥ b)", "relative_intensity": 13, "raman_active": false, "kinetic_energy": "F 80%"}, {"frequency_cm-1": 183, "symmetry": "Ag", "relative_intensity": null, "raman_active": true, "kinetic_energy": "F 81%, Zn 16%"}, {"frequency_cm-1": 189, "symmetry": "Bg", "relative_intensity": null, "raman_active": true, "kinetic_energy": "F 75%"}, {"frequency_cm-1": 193, "symmetry": "Bu (⊥ b)", "relative_intensity": 1, "raman_active": false, "kinetic_energy": "F 70%, Zn 19%"}, {"frequency_cm-1": 197, "symmetry": "Au (∥ b)", "relative_intensity": 3, "raman_active": false, "kinetic_energy": "F 83%"}, {"frequency_cm-1": 197, "symmetry": "Bg", "relative_intensity": null, "raman_active": true, "kinetic_energy": "F 96%"}, {"frequency_cm-1": 201, "symmetry": "Bu (⊥ b)", "relative_intensity": 1, "raman_active": false, "kinetic_energy": "F 71%, Zn 19%"}, {"frequency_cm-1": 210, "symmetry": "Ag", "relative_intensity": null, "raman_active": true, "kinetic_energy": "F 89%"}, {"frequency_cm-1": 212, "symmetry": "Bg", "relative_intensity": null, "raman_active": true, "kinetic_energy": "F 82%"}, {"frequency_cm-1": 222, "symmetry": "Bu (⊥ b)", "relative_intensity": 2, "raman_active": false, "kinetic_energy": "F 77%"}, {"frequency_cm-1": 223, "symmetry": "Bg", "relative_intensity": null, "raman_active": true, "kinetic_energy": "F 85%"}, {"frequency_cm-1": 223, "symmetry": "Au (∥ b)", "relative_intensity": 5, "raman_active": false, "kinetic_energy": "F 92%"}, {"frequency_cm-1": 223, "symmetry": "Ag", "relative_intensity": null, "raman_active": true, "kinetic_energy": "F 74%, Zn 20%"}, {"frequency_cm-1": 232, "symmetry": "Au (∥ b)", "relative_intensity": 1, "raman_active": false, "kinetic_energy": "F 63%, Zn 19%, Fe 17%"}, {"frequency_cm-1": 232, "symmetry": "Bu (⊥ b)", "relative_intensity": 0, "raman_active": false, "kinetic_energy": "F 88%"}, {"frequency_cm-1": 236, "symmetry": "Bg", "relative_intensity": null, "raman_active": true, "kinetic_energy": "F 87%"}, {"frequency_cm-1": 246, "symmetry": "Bu (⊥ b)", "relative_intensity": 1, "raman_active": false, "kinetic_energy": "F 80%"}, {"frequency_cm-1": 247, "symmetry": "Bg", "relative_intensity": null, "raman_active": true, "kinetic_energy": "F 88%"}, {"frequency_cm-1": 247, "symmetry": "Au (∥ b)", "relative_intensity": 1, "raman_active": false, "kinetic_energy": "F 90%"}, {"frequency_cm-1": 248, "symmetry": "Ag", "relative_intensity": null, "raman_active": true, "kinetic_energy": "F 81%"}, {"frequency_cm-1": 254, "symmetry": "Bu (⊥ b)", "relative_intensity": 36, "raman_active": false, "kinetic_energy": "F 80%, Fe 17%"}, {"frequency_cm-1": 255, "symmetry": "Ag", "relative_intensity": null, "raman_active": true, "kinetic_energy": "F 89%"}, {"frequency_cm-1": 260, "symmetry": "Ag", "relative_intensity": null, "raman_active": true, "kinetic_energy": "F 86%"}, {"frequency_cm-1": 266, "symmetry": "Bg", "relative_intensity": null, "raman_active": true, "kinetic_energy": "F 83%"}, {"frequency_cm-1": 267, "symmetry": "Au (∥ b)", "relative_intensity": 23, "raman_active": false, "kinetic_energy": "F 90%"}, {"frequency_cm-1": 280, "symmetry": "Ag", "relative_intensity": null, "raman_active": true, "kinetic_energy": "F 90%"}, {"frequency_cm-1": 283, "symmetry": "Bu (⊥ b)", "relative_intensity": 24, "raman_active": false, "kinetic_energy": "F 79%, Fe 17%"}, {"frequency_cm-1": 286, "symmetry": "Au (∥ b)", "relative_intensity": 3, "raman_active": false, "kinetic_energy": "F 89%"}, {"frequency_cm-1": 288, "symmetry": "Bg", "relative_intensity": null, "raman_active": true, "kinetic_energy": "F 82%"}, {"frequency_cm-1": 296, "symmetry": "Au (∥ b)", "relative_intensity": 34, "raman_active": false, "kinetic_energy": "F 74%, Fe 20%"}, {"frequency_cm-1": 299, "symmetry": "Bg", "relative_intensity": null, "raman_active": true, "kinetic_energy": "F 90%"}, {"frequency_cm-1": 299, "symmetry": "Ag", "relative_intensity": null, "raman_active": true, "kinetic_energy": "F 80%"}, {"frequency_cm-1": 302, "symmetry": "Bu (⊥ b)", "relative_intensity": 4, "raman_active": false, "kinetic_energy": "F 89%"}, {"frequency_cm-1": 306, "symmetry": "Bg", "relative_intensity": null, "raman_active": true, "kinetic_energy": "F 93%"}, {"frequency_cm-1": 308, "symmetry": "Bu (⊥ b)", "relative_intensity": 7, "raman_active": false, "kinetic_energy": "F 89%"}, {"frequency_cm-1": 313, "symmetry": "Ag", "relative_intensity": null, "raman_active": true, "kinetic_energy": "F 86%"}, {"frequency_cm-1": 314, "symmetry": "Au (∥ b)", "relative_intensity": 15, "raman_active": false, "kinetic_energy": "F 85%", "motion": "stretches Zn–F"}, {"frequency_cm-1": 323, "symmetry": "Bu (⊥ b)", "relative_intensity": 42, "raman_active": false, "kinetic_energy": "F 83%", "motion": "stretches Zn–F"}, {"frequency_cm-1": 335, "symmetry": "Ag", "relative_intensity": null, "raman_active": true, "kinetic_energy": "F 83%"}, {"frequency_cm-1": 342, "symmetry": "Ag", "relative_intensity": null, "raman_active": true, "kinetic_energy": "F 95%"}, {"frequency_cm-1": 343, "symmetry": "Au (∥ b)", "relative_intensity": 0, "raman_active": false, "kinetic_energy": "F 88%"}, {"frequency_cm-1": 345, "symmetry": "Bu (⊥ b)", "relative_intensity": 10, "raman_active": false, "kinetic_energy": "F 86%"}, {"frequency_cm-1": 347, "symmetry": "Bg", "relative_intensity": null, "raman_active": true, "kinetic_energy": "F 88%"}, {"frequency_cm-1": 350, "symmetry": "Au (∥ b)", "relative_intensity": 13, "raman_active": false, "kinetic_energy": "F 92%"}, {"frequency_cm-1": 357, "symmetry": "Bg", "relative_intensity": null, "raman_active": true, "kinetic_energy": "F 83%"}, {"frequency_cm-1": 358, "symmetry": "Ag", "relative_intensity": null, "raman_active": true, "kinetic_energy": "F 66%, Fe 19%", "motion": "stretches Zn–F"}, {"frequency_cm-1": 360, "symmetry": "Au (∥ b)", "relative_intensity": 3, "raman_active": false, "kinetic_energy": "F 79%", "motion": "stretches Zn–F"}, {"frequency_cm-1": 370, "symmetry": "Bu (⊥ b)", "relative_intensity": 8, "raman_active": false, "kinetic_energy": "F 84%"}, {"frequency_cm-1": 374, "symmetry": "Bg", "relative_intensity": null, "raman_active": true, "kinetic_energy": "F 86%", "motion": "stretches Fe–F"}, {"frequency_cm-1": 384, "symmetry": "Ag", "relative_intensity": null, "raman_active": true, "kinetic_energy": "F 99%", "motion": "stretches Fe–F and Zn–F"}, {"frequency_cm-1": 395, "symmetry": "Bg", "relative_intensity": null, "raman_active": true, "kinetic_energy": "F 95%", "motion": "stretches Zn–F"}, {"frequency_cm-1": 410, "symmetry": "Bu (⊥ b)", "relative_intensity": 17, "raman_active": false, "kinetic_energy": "F 93%"}, {"frequency_cm-1": 419, "symmetry": "Au (∥ b)", "relative_intensity": 32, "raman_active": false, "kinetic_energy": "F 76%", "motion": "stretches Fe–F and Zn–F"}, {"frequency_cm-1": 439, "symmetry": "Bu (⊥ b)", "relative_intensity": 24, "raman_active": false, "kinetic_energy": "F 81%, Zn 16%", "motion": "stretches Zn–F"}, {"frequency_cm-1": 441, "symmetry": "Au (∥ b)", "relative_intensity": 14, "raman_active": false, "kinetic_energy": "F 76%", "motion": "stretches Zn–F and Fe–F"}, {"frequency_cm-1": 443, "symmetry": "Ag", "relative_intensity": null, "raman_active": true, "kinetic_energy": "F 67%, Fe 31%", "motion": "stretches Fe–F"}, {"frequency_cm-1": 447, "symmetry": "Bg", "relative_intensity": null, "raman_active": true, "kinetic_energy": "F 75%, Fe 24%", "motion": "stretches Fe–F"}, {"frequency_cm-1": 451, "symmetry": "Bu (⊥ b)", "relative_intensity": 94, "raman_active": false, "kinetic_energy": "F 76%, Fe 24%", "motion": "stretches Fe–F"}, {"frequency_cm-1": 462, "symmetry": "Bg", "relative_intensity": null, "raman_active": true, "kinetic_energy": "F 78%", "motion": "stretches Zn–F and Fe–F"}, {"frequency_cm-1": 462, "symmetry": "Ag", "relative_intensity": null, "raman_active": true, "kinetic_energy": "F 77%, Fe 20%", "motion": "stretches Fe–F"}, {"frequency_cm-1": 467, "symmetry": "Au (∥ b)", "relative_intensity": 3, "raman_active": false, "kinetic_energy": "F 76%, Fe 24%", "motion": "stretches Fe–F"}, {"frequency_cm-1": 474, "symmetry": "Ag", "relative_intensity": null, "raman_active": true, "kinetic_energy": "F 80%", "motion": "stretches Zn–F and Fe–F"}, {"frequency_cm-1": 475, "symmetry": "Bu (⊥ b)", "relative_intensity": 100, "raman_active": false, "kinetic_energy": "F 75%, Fe 24%", "motion": "stretches Fe–F"}, {"frequency_cm-1": 475, "symmetry": "Au (∥ b)", "relative_intensity": 13, "raman_active": false, "kinetic_energy": "F 95%", "motion": "stretches Fe–F and Zn–F"}, {"frequency_cm-1": 481, "symmetry": "Au (∥ b)", "relative_intensity": 1, "raman_active": false, "kinetic_energy": "F 72%, Fe 28%", "motion": "stretches Fe–F"}, {"frequency_cm-1": 482, "symmetry": "Bg", "relative_intensity": null, "raman_active": true, "kinetic_energy": "F 76%, Fe 22%", "motion": "stretches Fe–F"}, {"frequency_cm-1": 504, "symmetry": "Bu (⊥ b)", "relative_intensity": 11, "raman_active": false, "kinetic_energy": "F 88%", "motion": "stretches Fe–F"}, {"frequency_cm-1": 520, "symmetry": "Ag", "relative_intensity": null, "raman_active": true, "kinetic_energy": "F 83%, Fe 15%", "motion": "stretches Fe–F"}, {"frequency_cm-1": 537, "symmetry": "Au (∥ b)", "relative_intensity": 23, "raman_active": false, "kinetic_energy": "F 91%", "motion": "stretches Fe–F"}, {"frequency_cm-1": 542, "symmetry": "Ag", "relative_intensity": null, "raman_active": true, "kinetic_energy": "F 90%", "motion": "stretches Fe–F"}, {"frequency_cm-1": 545, "symmetry": "Bg", "relative_intensity": null, "raman_active": true, "kinetic_energy": "F 89%", "motion": "stretches Fe–F"}, {"frequency_cm-1": 561, "symmetry": "Bu (⊥ b)", "relative_intensity": 4, "raman_active": false, "kinetic_energy": "F 80%, Fe 17%", "motion": "stretches Fe–F"}, {"frequency_cm-1": 566, "symmetry": "Bg", "relative_intensity": null, "raman_active": true, "kinetic_energy": "F 71%, Fe 24%", "motion": "stretches Fe–F"}]}, "structure": {"cell": {"a": 5.573, "b": 9.926, "c": 9.554, "beta": 92.85}, "sites": [["Ba", "4e", 0.2394, 0.1813, 0.0015], ["Zn", "4e", 0.2006, 0.6027, 0.8102], ["Fe", "4e", 0.3028, 0.609, 0.1877], ["F", "4e", 0.0239, 0.7095, 0.247], ["F", "4e", 0.1104, 0.5412, 0.6255], ["F", "4e", 0.1338, 0.0509, 0.6278], ["F", "4e", 0.2433, 0.6917, 0.001], ["F", "4e", 0.3864, 0.0572, 0.3783], ["F", "4e", 0.3904, 0.5404, 0.367], ["F", "4e", 0.4779, 0.7222, 0.7474]], "relaxed_in": "r²SCAN+U (U = 2.5 eV on Fe)", "starting_structure": "a measured one from the Crystallography Open Database"}, "ground_state": {"method": "r²SCAN+U", "program": "dft", "energy_above_hull_meV_per_atom": 0, "magnetic_order": "antiferromagnetic", "kind_of_order_is_decided_in_this_method": false}, "notes_on_the_results": {"notes": ["The second strongest line, at 451 cm⁻¹, is 94% as strong as the strongest, so a small error could make them change places.", "The Born charges, as means over directions and each element's atoms, are 2.73 for Ba, 2.30 for Zn, 3.35 for Fe and −1.20 for F. A line's dipole needn't follow from the mean Born charges, since their principal values run from −1.89 to −0.70 for F.", "The remaining notes are on the crystal's structure and ground state.", "The magnetic order is undecided, since the lowest states are too close to rank with confidence."]}, "run_times": {"this_property": ["r²SCAN+U finite-difference Γ-point phonons with their ground state (40 atoms, 20 k-points, spin-polarised): 2.2 h on 16 vCPUs (AMD EPYC).", "r²SCAN+U single point with Berry-phase polarisation, 61 runs (40 atoms, 36 k-points, spin-polarised): 4.3 to 8.9 min each on 16 vCPUs (AMD EPYC), summing to 5.8 h.", "HSE06 single point (40 atoms, 6 k-points, spin-polarised): 67 s on 16 vCPUs (AMD EPYC).", "HSE06 DFPT permittivity and Born charges with their ground state (40 atoms, 6 k-points, spin-polarised): 15 min on 32 vCPUs (AMD EPYC).", "Together these used 137 vCPU-hours."]}}